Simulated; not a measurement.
{"title": "The residual resistivity of HfSi2 (C49) with Si on sites of Hf, 5.9 for each 100 of all its sites, which is 18% of its Hf sites", "composition, at.%": {"Hf": 27.5, "Si": 72.5}, "the perfect crystal": "HfSi2 (C49), Cmcm (63)", "series": ["The residual resistivity of HfSi2 (C49) with Si on sites of Hf", "The residual resistivity of HfSi2 (C49) with defects, about 6 for each 100 of all the crystal's sites", "The residual resistivity of silicides with Si on sites of the other element, about 6 for each 100 of all the crystal's sites"], "method": "The Kubo–Greenwood formula, summed by our own script on the levels and velocities of plane-wave PAW DFT in VASP 6.6.1, in r²SCAN, PBEsol and LDA, all on structures that PBEsol relaxed at 400 eV on 2×2×2 k-points. Each method has one self-consistent run on each cell, on 8 other inequivalent k-points, at 400 eV, with a Gaussian smearing of 0.1 eV and the PBE PAW datasets Si and Hf_pv. The runs have no spin, and no moments were tried. A periodic cell conducts perfectly by itself, so each one's conductivity, as a mean over directions, was summed with an added scattering rate η of 0.1 to 0.5 eV (a Lorentzian's half width), and fitted to 1/(ρ + aη) + cη. The result is the cells' mean ρ, and the extrapolation is our own. The atoms are at rest, so it leaves out phonons, as well as grain boundaries, surfaces, spin–orbit coupling and localisation beyond the cell.", "structures found by": "Three supercells of different shapes each had 68 Hf and 136 Si sites. In each, 12 random Hf atoms were replaced by Si. Each cell was shaken and relaxed on the learned potential PET-MAD, and PBEsol then relaxed its atoms and its cell. The disorder is frozen in, and wasn't annealed. We didn't calculate whether the crystal would hold so much, or would hold it in this form, so a real film may instead have other defects, clusters or a second phase.", "our tests": "We compared about 680 of our results with about 3 defects for each 100 sites, in PBEsol, with the dilute limit by another method and program, which they needn't match exactly. In hosts with ample carriers, about 530 defects with no spin gave a median of 0.99 times that limit, with four fifths between 0.78 and 1.22 times, and all between 0.3 and 2.5. Another 70 weak scatterers, whose limit is under 5 µΩ·cm, gave 0.8 to 2.3 times, and 34 that were run with spin 0.2 to 1.9. In semimetals and other hosts with few carriers, 46 gave 0.1 to 3.3 times. That leaves out the cases that we call unresolved and ten whose guests lay in another place, and no larger amount was compared. The functionals share these errors, so their spread is no bound on them.", "lab check": "This method narrowly passed its lab check on crystals. r²SCAN (or PBEsol, for three with moments) was off by a factor of 1.32 on average, where our limit for passing is 1.35, against the measured residual resistivities of 21 crystals with 2 to 26% of vacancies or solutes. It gave 0.6 to 1.3 times the measured value, but 3.5 times for one nitride whose perfect crystal is unstable. It put in the right order all ten pairs that differ only in amount, and whose measured values differ by over 20%. None had interstitials or exchanged atoms, and none was of NiAl, TiN, Ru, Mo, Rh or Ir.", "doubts": ["Some of these results are doubtful; see the notes after them."], "results": {"r²SCAN": {"the residual resistivity, in µΩ·cm": 143, "the same from each cell alone, µΩ·cm": [128, 151, 149], "the same from η of 0.2 to 0.6 eV, µΩ·cm": 151, "the same for the perfect crystal, which should give zero, µΩ·cm": 4.5, "states at the Fermi level, per eV and atom": 0.21, "the perfect crystal's states there": 0.21}, "PBEsol": {"the residual resistivity, in µΩ·cm": 138, "the same from each cell alone, µΩ·cm": [126, 144, 144], "the same from η of 0.2 to 0.6 eV, µΩ·cm": 146, "the same for the perfect crystal, which should give zero, µΩ·cm": 5.2, "states at the Fermi level, per eV and atom": 0.23, "the perfect crystal's states there": 0.23}, "LDA": {"the residual resistivity, in µΩ·cm": 139, "the same from each cell alone, µΩ·cm": [126, 146, 145], "the same from η of 0.2 to 0.6 eV, µΩ·cm": 147, "the same for the perfect crystal, which should give zero, µΩ·cm": 5.3, "states at the Fermi level, per eV and atom": 0.23, "the perfect crystal's states there": 0.23}}, "the methods' range, as % of their mean": 4, "the resistivity over the number of defects for each 100 of all the sites, µΩ·cm": {"r²SCAN": 24, "PBEsol": 23, "LDA": 24}, "each element's rough share of the states at the Fermi level within the atoms' spheres, in r²SCAN, %": {"Hf": 55, "Si": 45}, "the relaxed cells, in PBEsol": {"density, g/cm³": 7.23, "the perfect crystal's density, g/cm³": 8.17, "swelling over the perfect crystal with as many sites, % by volume (unsure by 0.5 points or more)": 0.3, "the largest principal strain of any cell against the perfect crystal, at equal volumes, % (unsure by up to 2 points)": 0.7, "rms move of the atoms from their sites, Å": 0.24, "shortest and typical distance from an atom of the first element to the nearest of the second, Å": {"Hf–Hf": [3.39, 3.5], "Hf–Si": [2.59, 2.66], "Si–Si": [2.28, 2.42]}}, "the first cell": {"vectors, Å": [[-0.008, -14.481, 0.0], [3.626, 0.002, -14.474], [14.619, 0.008, 3.647]], "atoms, Å": [["Si", 5.43, -11.01, -11.88], ["Si", 5.41, -3.62, -13.6], ["Si", 5.6, -13.73, -13.66], ["Si", 5.29, -0.79, -11.74], ["Si", 3.44, -12.5, -4.58], ["Si", 3.61, -3.68, -4.51], ["Si", 3.68, -10.79, -6.34], ["Si", 3.6, -6.53, -6.39], ["Si", 3.61, -8.01, -4.51], ["Si", 3.41, -12.47, -1.03], ["Si", 3.62, -3.67, -0.89], ["Si", 3.62, -10.74, -2.76], ["Si", 3.6, -6.41, -2.69], ["Si", 3.63, -8.03, -0.91], ["Si", 7.29, -3.71, -11.86], ["Si", 7.29, -10.87, -13.55], ["Si", 7.25, -6.49, -13.54], ["Si", 7.17, -8.07, -11.68], ["Si", 5.22, -9.15, -10.41], ["Si", 5.62, -10.54, -8.22], ["Si", 5.46, -3.57, -9.92], ["Si", 5.29, -13.87, -9.8], ["Si", 6.48, -1.1, -7.9], ["Si", 5.48, -10.85, -4.52], ["Si", 5.45, -3.7, -6.25], ["Si", 5.42, -13.83, -6.44], ["Si", 5.35, -0.52, -4.43], ["Si", 5.49, -10.85, -0.9], ["Si", 5.44, -3.66, -2.67], ["Si", 5.14, -13.5, -2.61], ["Si", 5.45, -0.72, -0.92], ["Si", 9.12, -10.9, -11.77], ["Si", 5.49, -3.64, 0.89], ["Si", 5.3, -13.61, 0.82], ["Si", 9.08, -0.7, -11.75], ["Si", 7.17, -1.7, -10.52], ["Si", 7.29, -3.57, -8.12], ["Si", 7.31, -10.78, -10.02], ["Si", 7.24, -6.5, -9.92], ["Si", 7.33, -8.1, -8.12], ["Si", 6.99, -1.81, -5.63], ["Si", 7.26, -3.79, -4.39], ["Si", 7.26, -10.86, -6.3], ["Si", 7.34, -6.56, -6.31], ["Si", 7.54, -8.11, -4.46], ["Si", 7.29, -3.64, -0.92], ["Si", 7.29, -10.82, -2.69], ["Si", 7.31, -6.5, -2.73], ["Si", 7.35, -7.98, -0.9], ["Si", 10.92, -3.63, -11.72], ["Si", 7.3, -10.85, 0.91], ["Si", 7.45, -6.34, 0.98], ["Si", 10.97, -8.0, -11.8], ["Si", 9.16, -10.76, -8.13], ["Si", 9.07, -3.57, -9.95], ["Si", 9.11, -13.69, -9.9], ["Si", 8.92, -0.86, -8.15], ["Si", 9.13, -9.22, -6.01], ["Si", 9.13, -10.99, -4.4], ["Si", 9.06, -3.56, -6.33], ["Si", 9.08, -13.69, -6.36], ["Si", 9.05, -0.8, -4.6], ["Si", 9.43, -9.13, -2.52], ["Si", 9.13, -10.93, -0.84], ["Si", 9.13, -3.59, -2.7], ["Si", 9.09, -13.75, -2.72], ["Si", 9.1, -0.85, -0.91], ["Si", 12.75, -5.42, -11.26], ["Si", 12.76, -10.87, -11.77], ["Si", 9.12, -3.69, 0.92], ["Si", 9.11, -13.73, 0.9], ["Si", 12.75, -0.8, -11.74], ["Si", 10.89, -3.59, -8.13], ["Si", 10.95, -10.86, -9.98], ["Si", 10.96, -6.56, -9.91], ["Si", 10.74, -8.19, -8.03], ["Si", 10.91, -3.55, -4.56], ["Si", 11.01, -10.89, -6.32], ["Si", 10.91, -6.6, -6.31], ["Si", 10.74, -8.07, -4.46], ["Si", 10.95, -3.6, -0.9], ["Si", 11.05, -10.96, -2.69], ["Si", 11.2, -6.31, -2.88], ["Si", 10.94, -7.84, -0.94], ["Si", 14.58, -3.63, -11.74], ["Si", 10.98, -10.86, 0.91], ["Si", 10.75, -6.31, 1.03], ["Si", 14.53, -7.93, -11.73], ["Si", 12.79, -10.89, -8.14], ["Si", 12.74, -3.49, -9.83], ["Si", 12.77, -13.64, -9.96], ["Si", 12.76, -0.74, -8.15], ["Si", 12.59, -5.41, -5.03], ["Si", 12.81, -10.89, -4.52], ["Si", 12.74, -3.47, -6.44], ["Si", 12.79, -13.65, -6.32], ["Si", 12.77, -0.78, -4.52], ["Si", 12.8, -10.87, -0.89], ["Si", 12.77, -3.66, -2.72], ["Si", 12.81, -13.71, -2.69], ["Si", 12.79, -0.85, -0.91], ["Si", 12.78, -10.87, 2.71], ["Si", 12.77, -3.6, 0.91], ["Si", 12.81, -13.73, 0.89], ["Si", 12.77, -0.83, 2.7], ["Si", 14.61, -3.64, -8.11], ["Si", 14.58, -10.87, -9.96], ["Si", 14.73, -6.36, -9.83], ["Si", 14.61, -8.01, -8.12], ["Si", 14.57, -3.68, -4.52], ["Si", 14.59, -10.88, -6.33], ["Si", 14.58, -6.44, -6.33], ["Si", 14.58, -7.97, -4.5], ["Si", 14.59, -3.63, -0.89], ["Si", 14.59, -10.87, -2.72], ["Si", 14.42, -6.29, -2.82], ["Si", 14.6, -7.96, -0.97], ["Si", 14.59, -3.63, 2.71], ["Si", 14.58, -10.85, 0.91], ["Si", 14.6, -6.48, 0.91], ["Si", 14.59, -7.91, 2.8], ["Si", 16.51, -5.26, -7.54], ["Si", 16.39, -10.88, -8.16], ["Si", 16.42, -3.68, -9.94], ["Si", 16.4, -13.76, -9.95], ["Si", 16.55, -0.79, -8.01], ["Si", 16.42, -10.95, -4.53], ["Si", 16.59, -3.28, -6.17], ["Si", 16.62, -13.56, -6.26], ["Si", 16.6, -0.77, -4.6], ["Si", 1.71, -10.77, -4.55], ["Si", 1.8, -3.63, -6.32], ["Si", 2.04, -13.71, -6.37], ["Si", 1.8, -0.79, -4.56], ["Si", 1.7, -10.77, -0.92], ["Si", 1.79, -3.66, -2.72], ["Si", 2.04, -13.73, -2.76], ["Si", 1.82, -0.81, -0.95], ["Si", 3.65, -3.44, -11.69], ["Si", 3.58, -10.87, -13.6], ["Si", 17.95, -6.2, -9.76], ["Si", 3.57, -7.94, -11.8], ["Si", 4.19, -12.51, -8.03], ["Si", 4.3, -1.53, -9.03], ["Si", 3.63, -3.69, -8.03], ["Si", 3.55, -11.01, -10.0], ["Si", 3.63, -6.51, -9.95], ["Si", 3.86, -8.15, -8.25], ["Hf", 5.42, -5.66, -11.78], ["Hf", 5.43, -8.77, -13.55], ["Hf", 3.68, -1.56, -6.29], ["Hf", 3.63, -1.59, -2.72], ["Hf", 7.24, -12.98, -11.68], ["Hf", 3.64, -1.54, 0.91], ["Hf", 5.46, -5.7, -8.11], ["Hf", 5.43, -5.78, -4.52], ["Hf", 5.49, -8.7, -6.25], ["Hf", 5.47, -5.76, -0.89], ["Hf", 5.47, -8.73, -2.72], ["Hf", 9.1, -5.73, -11.73], ["Hf", 5.45, -8.76, 0.92], ["Hf", 7.27, -12.83, -8.17], ["Hf", 7.25, -12.96, -4.48], ["Hf", 7.28, -12.97, -0.91], ["Hf", 7.26, -1.54, -2.74], ["Hf", 10.92, -12.98, -11.78], ["Hf", 7.29, -1.54, 0.92], ["Hf", 9.13, -5.72, -8.14], ["Hf", 9.13, -8.75, -10.03], ["Hf", 9.14, -5.67, -4.51], ["Hf", 9.14, -5.71, -0.96], ["Hf", 9.15, -8.76, 0.88], ["Hf", 10.95, -12.93, -8.13], ["Hf", 10.91, -1.47, -9.93], ["Hf", 10.96, -12.99, -4.52], ["Hf", 10.92, -1.45, -6.36], ["Hf", 10.96, -13.01, -0.89], ["Hf", 10.95, -1.51, -2.73], ["Hf", 10.97, -12.98, 2.69], ["Hf", 10.93, -1.53, 0.91], ["Hf", 12.74, -5.7, -8.13], ["Hf", 12.74, -8.78, -9.9], ["Hf", 12.76, -8.78, -6.34], ["Hf", 12.76, -5.71, -0.84], ["Hf", 12.76, -8.77, -2.71], ["Hf", 12.77, -5.72, 2.67], ["Hf", 12.77, -8.73, 0.9], ["Hf", 14.61, -12.99, -8.13], ["Hf", 14.61, -1.52, -9.92], ["Hf", 14.64, -13.01, -4.5], ["Hf", 14.58, -1.5, -6.32], ["Hf", 14.65, -12.99, -0.89], ["Hf", 14.62, -1.55, -2.75], ["Hf", 14.64, -12.99, 2.7], ["Hf", 14.6, -1.54, 0.91], ["Hf", 16.39, -8.76, -9.97], ["Hf", 16.42, -5.7, -4.54], ["Hf", 16.44, -8.82, -6.27], ["Hf", 1.78, -5.76, -4.56], ["Hf", 1.84, -8.77, -6.41], ["Hf", 1.77, -5.75, -0.87], ["Hf", 1.77, -8.72, -2.72], ["Hf", 3.63, -13.01, -11.89], ["Hf", 3.59, -1.54, -13.61]]}, "notes_on_the_results": {"doubts": ["In the relaxation up to 10 of a cell's atoms on sites moved by over 0.6 Å, so many of its defects may have changed their form, and the name says only how they began."]}, "run_times": ["relaxations with the learned potential PET-MAD, and not DFT, 4 runs (204 atoms): 19 to 130 s each on 4 vCPUs (AMD EPYC, Intel Xeon).", "PBEsol relaxation, in VASP, 10 runs (204 atoms): 1,026 to 6,062 s each on 32 vCPUs (AMD EPYC).", "r²SCAN single point with optical matrix elements, in VASP, 6 runs (204 atoms): 1,703 to 3,442 s each on 32 vCPUs (AMD EPYC, Intel Xeon).", "PBEsol single point with optical matrix elements, in VASP, 6 runs (204 atoms): 1,013 to 1,930 s each on 32 vCPUs (AMD EPYC, Intel Xeon).", "LDA single point with optical matrix elements, in VASP, 6 runs (204 atoms): 1,333 to 1,982 s each on 32 vCPUs (AMD EPYC)."]}